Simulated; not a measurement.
{"subject": "a clean grain boundary", "material": "Hf (hcp)", "boundary": "(11-23)[1-100] symmetric tilt boundary", "method": "Plane-wave PAW DFT in our DFT code, at 0 K, without vibrations or spin–orbit coupling. The cell is a periodic bicrystal of 46 atoms, with two equivalent boundaries about 14 Å apart. r²SCAN relaxed its atoms (to 0.01 eV/Å, from a shaken start in place of the program's test for saddles) and its third vector, with the other two held at r²SCAN's bulk lattice. The boundary's energy is the bicrystal's excess over the perfect crystal, on the same k-points in the plane. The work of separation is the energy to part one boundary into two faces in the same repeat, so it has no plastic work and no larger reconstruction. The faces are as the cut leaves them, and may keep part of the boundary. r²SCAN relaxed the faces on a coarser mesh, and their energy is on the bicrystal's. The values in PBEsol and RPBE are single points on r²SCAN's structures, scaled evenly to each method's own bulk volume. The bicrystal's mesh has 90 k-points, a Gaussian smearing of 0.15 eV is extrapolated to none, and the smooth cutoff's middle is 450 eV in r²SCAN, 450 eV in PBEsol and 450 eV in RPBE. The search for lower electronic states was on for these energies.", "search": "Potentials only proposed the structures. 1,465 trials, many with annealing, varied the grains' slide and the boundary's number of atoms, in repeats of up to 2 coincidence cells. Most ran on the learned potential NEP89, and the learned potential PET-MAD ranked the best. The first two searches, which were independent, ended on the same energy. r²SCAN relaxed 6 candidates, and this is the lowest that ended soundly, or the simplest within 0.003 J/m² plus 0.7% of it. The cut is the weakest that the potential found among 32 flat and wavy ones.", "lab_check": "This sort missed its lab check, of clean boundaries in metals. The median of three of our higher-energy boundaries stood for a polycrystal. The energies were measured hot, and ours are at 0 K. Works of separation are unchecked.", "our_tests": "These are of samples from all our crystals. Of 62 boundaries searched again, about three times as long and from other seeds, 4 fell by 3 to 5% in energy and no other by over 1%. In 30, grains 1.7 times as thick changed the energy by 1.3% on average (at most 6.5%), and the excess volume by 0.03 Å (10% of its mean). Relaxing 13 again, with no symmetry and the program's own tolerances and test for saddles, left 12 within 0.5%, while one grain of the other transformed. On six, VASP's r²SCAN was within 3% of our DFT code's in the work of separation, and in the energy within 4%, or 0.003 J/m² for a twin of 0.02.", "doubts": ["Some of these results are doubtful; see the notes after them."], "geometry": {"relation": "The upper grain is the lower one turned by 180° about the boundary's normal.", "disorientation_deg": 87, "lower_grain's_directions": {"x": "[1-100]", "y": "[11-2-2]"}, "r²SCAN_lattice_constants_A": [3.198, 3.198, 5.047], "in_series": ["symmetric tilt about [1-100], at 93° (the tilt angle, which is 0° on (0001))", "twins by 180° about the boundary's normal"]}, "boundary_energy_J_m2": {"r²SCAN": 0.938, "PBEsol": 0.903, "RPBE": 0.877}, "work_of_separation_J_m2": {"r²SCAN": 3.45, "PBEsol": 3.45, "RPBE": 2.85}, "agreement": "The methods agree on the sign of the boundary's energy, and span 7% of r²SCAN's value. The methods agree on the sign of the work of separation, and span 17% of r²SCAN's value.", "r²SCAN_plain_faces": {"about": "r²SCAN relaxed the perfect crystal's slab, 14 Å thick or more and in its smallest repeat, at the flat cut on this plane that the potential found weakest. Where the grains' planes differ, it's the mean of their two slabs. The work to those faces is the work of that cleaving less the boundary's energy.", "work_of_cleaving_the_perfect_crystal_J_m2": 4.39, "work_of_separation_to_those_faces_J_m2": 3.45}, "r²SCAN_form": {"about": "A bond joins atoms within 3.84 Å. An atom is disturbed if its nearest shells, of twelve or more atoms, lie, as a root mean square, over a tenth of the shortest bond from their places in either grain. A hole's radius is the distance from its middle to the nearest nucleus. Counts are for one boundary.", "excess_volume_A3_per_A2": 0.2, "repeat_in_coincidence_cells": 1, "repeat's_area_A2": 38.6, "the_boundary's_plane_is": "no mirror or glide plane", "disturbed_atoms_per_nm2": 31.1, "net_bonds_missing_per_nm2": -2.6, "bonds_cut_in_separation_per_nm2": 44.1, "shortest_distances_A": {"bicrystal": {"Hf–Hf": 2.82}, "bulk": {"Hf–Hf": 3.13}}, "roomiest_hole's_radius_A": {"bicrystal": 2.25, "bulk": 2.24}}, "r²SCAN_sites": {"about": "The 10 most disturbed of the boundary's unlike sites, and then the bulk's.", "columns": ["element", "height_over_the_boundary_A", "in_each_repeat", "bonds", "shortest_bond_A", "mean_bond_A", "voronoi_volume_A3"], "rows": [["Hf", 0.0, 1, 13, 2.91, 3.27, 21.7], ["Hf", 0.0, 1, 13, 2.91, 3.34, 24.3], ["Hf", 1.3, 2, 11, 2.82, 3.11, 20.7], ["Hf", 1.72, 2, 13, 2.99, 3.3, 24.5], ["Hf", 1.52, 2, 12, 3.07, 3.29, 24.4], ["Hf", 2.84, 2, 12, 2.91, 3.18, 22.1], ["Hf", 3.25, 2, 12, 2.96, 3.19, 22.9], ["Hf", 3.96, 2, 12, 2.97, 3.15, 22.1], ["Hf", 4.92, 2, 12, 3.06, 3.18, 22.7], ["Hf", 4.45, 2, 12, 3.06, 3.19, 22.8], ["Hf", "bulk", null, 12, 3.13, 3.16, 22.4]]}, "r²SCAN_other_forms": [{"repeat_in_coincidence_cells": 2, "boundary_energy_J_m2": 1.092, "excess_volume_A3_per_A2": 0.25}], "r²SCAN_structure": {"about": "The relaxed bicrystal, in Cartesian Å. One boundary lies at z = 13.52, and the other at about 0.", "cell": [[5.54, 0.0, 0.0], [-2.77, 6.963, 0.0], [0.0, 0.0, 27.049]], "atoms": ["Hf 2.77 4.09 0.00", "Hf 0.00 0.03 0.00", "Hf 2.22 1.46 1.30", "Hf 0.40 5.51 1.52", "Hf -0.54 2.54 1.72", "Hf -2.29 6.56 2.84", "Hf 2.43 3.67 3.25", "Hf 3.34 0.75 3.96", "Hf -0.39 4.73 4.45", "Hf 0.53 1.85 4.92", "Hf 2.38 5.88 5.66", "Hf 3.26 2.93 6.19", "Hf 2.31 0.00 6.76", "Hf 0.49 4.03 7.34", "Hf -0.39 1.09 7.86", "Hf 3.30 5.12 8.60", "Hf 2.38 2.23 9.08", "Hf 0.57 6.21 9.57", "Hf -0.34 3.29 10.27", "Hf 0.48 0.40 10.69", "Hf 2.23 4.42 11.81", "Hf 3.17 1.46 12.01", "Hf -0.55 5.50 12.23", "Hf 0.00 2.87 13.52", "Hf 2.77 6.93 13.52", "Hf 0.55 5.50 14.82", "Hf 2.37 1.46 15.04", "Hf 3.31 4.42 15.24", "Hf 5.06 0.40 16.36", "Hf 0.34 3.29 16.78", "Hf -0.57 6.21 17.48", "Hf 3.16 2.23 17.97", "Hf 2.24 5.12 18.45", "Hf 0.39 1.09 19.19", "Hf -0.49 4.03 19.71", "Hf 3.23 0.00 20.29", "Hf 2.28 2.93 20.86", "Hf 3.16 5.88 21.39", "Hf -0.53 1.85 22.13", "Hf 0.39 4.73 22.60", "Hf 2.20 0.75 23.09", "Hf 3.11 3.67 23.80", "Hf 2.29 6.56 24.21", "Hf 0.54 2.54 25.33", "Hf -0.40 5.51 25.53", "Hf 3.32 1.46 25.75"]}, "notes_on_the_results": {"doubts": ["52% of the cell's atoms fit neither grain, so this is a wide layer, perhaps of another phase, whose energy needn't be a sharp boundary's and may depend on the cell.", "In r²SCAN the cleaved cell is spin-polarised."]}, "run_times": ["search for the boundary's low forms, on the learned potential NEP89 (in LAMMPS) and the learned potential PET-MAD, 2 runs: 251 to 429 s each on 16 vCPUs (AMD EPYC, Intel Xeon).", "r²SCAN relaxation of the bulk, in our DFT code (2 atoms): 24 s on 16 vCPUs (AMD EPYC).", "r²SCAN relaxation of one form of the boundary, with single points of it and of the perfect crystal, in our DFT code, 6 runs (46 to 94 atoms): 352 to 2,205 s each on 16 vCPUs (AMD EPYC, AMD EPYC 9755, Intel Xeon, Intel Xeon Platinum 8488C).", "r²SCAN single points of the bicrystal and the perfect crystal, in our DFT code (46 atoms): 1,024 s on 16 vCPUs (Intel Xeon).", "search for the weakest cut, on the learned potential PET-MAD (46 atoms): 37 s on 16 vCPUs (AMD EPYC).", "r²SCAN relaxation and single point of the cleaved cell, in our DFT code (46 atoms): 6,673 s on 16 vCPUs (Intel Xeon).", "PBEsol relaxation of the bulk, in our DFT code (2 atoms): 19 s on 16 vCPUs (AMD EPYC).", "PBEsol single points of the bicrystal and the perfect crystal, in our DFT code (46 atoms): 28 s on one H100.", "PBEsol single point of the cleaved cell, in our DFT code (46 atoms): 31 s on one H100.", "RPBE relaxation of the bulk, in our DFT code (2 atoms): 31 s on 16 vCPUs (Intel Xeon).", "RPBE single points of the bicrystal and the perfect crystal, in our DFT code (46 atoms): 23 s on one H100.", "RPBE single point of the cleaved cell, in our DFT code (46 atoms): 27 s on one H100.", "r²SCAN single points of the bicrystal and the perfect crystal, in our DFT code (94 atoms): 79 s on one H100.", "search for the perfect crystal's weakest flat cut, on the learned potential PET-MAD (26 atoms): 29 s on 8 vCPUs (AMD EPYC).", "r²SCAN relaxation and single point of the cleaved cell, in our DFT code (26 atoms): 45 s on one H100."]}